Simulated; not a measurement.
{"formula": "Na3LiBe2H8", "space_group": "P-3m1", "property": "effective masses", "method": {"name": "r²SCAN without spin–orbit coupling or phonons, as the bare bands' conductivity masses, averaged over each edge's carriers at 300 K", "program": "The DFT code and BoltzTraP2 26.3.1", "known_error": "In our tests against HSE06 with spin–orbit coupling, r²SCAN's mean masses were 8% off for the electrons of 12 semiconductors and 13% off for the holes of nine, which were mostly too light."}, "notes": ["A carrier's mass is the harmonic mean over directions.", "The distance to the next band is the least at one k-point, among the states within 0.1 eV of the edge.", "Coordinates of k are in the reciprocal axes of the conventional cell.", "The remaining notes are on the crystal's structure and ground state.", "The gap in r²SCAN is typically 20 to 30% too narrow, by our tests."], "structure": {"cell": {"a": 4.971, "c": 6.362}, "sites": [["Na", "1a", 0, 0, 0], ["Na", "2d", "1/3", "2/3", 0.3287], ["Li", "1b", 0, 0, 0.5], ["Be", "2d", "1/3", "2/3", 0.7705], ["H", "2d", "1/3", "2/3", 0.9899], ["H", "6i", 0.1778, 0.8222, 0.6841]], "relaxed_in": "r²SCAN", "starting_structure": "a calculated one from the Alexandria database"}, "values": {"electron_mass_mₑ": 0.55, "electron_masses_by_direction_mₑ": {"in the ab plane": 0.52, "along c": 0.63}, "electron_density_of_states_mass_mₑ": 1.3, "effective_density_of_conduction_states_at_300_K_per_cm3": 3.6e+19, "conduction_bottom_at": "M", "distance_to_the_next_conduction_band_eV": 0.69, "hole_mass_mₑ": 2.1, "hole_masses_by_direction_mₑ": {"in the ab plane": 2.2, "along c": 2.0}, "hole_density_of_states_mass_mₑ": 5.1, "effective_density_of_valence_states_at_300_K_per_cm3": 2.9e+20, "valence_top_at": "near k = (0.1, 0.02, 0.04)", "distance_to_the_next_valence_band_eV": 0.4}, "ground_state": {"method": "r²SCAN", "program": "dft", "energy_above_hull_meV_per_atom": 8, "magnetic_order": "none"}, "run_times": {"this_property": ["r²SCAN single point with band energies, 2 runs (14 atoms, 100 k-points): 5 s (bands at 1 k-point) and 7 s (bands at 60 k-points) on 4 vCPUs (Intel Xeon).", "r²SCAN single point with band energies, 4 runs (14 atoms, 100 k-points): from 3 s (bands at 320 k-points) to 7 s (bands at 265 k-points) on 16 vCPUs, summing to 18 s.", "BoltzTraP2, band interpolation and Boltzmann transport (14 atoms, 3 bands, 566 irreducible k-points): 13 s on 4 vCPUs (AMD EPYC).", "Together these used 6.5 vCPU-minutes."]}}